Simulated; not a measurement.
{"material": "amorphous Si₅₂Sr₃₅Al₁₃ oxide", "nominal_atomic_percent": {"Al": 5.03, "O": 61.32, "Si": 20.12, "Sr": 13.54}, "how_its_cells_were_made": "The learned potential PET-MAD-S 1.6 cooled 6 melts of about 100 atoms (starting temperature 3900 to 4400 K) at 87 to 96 K/ps, with its pressure corrected to DFT's, to 45% of their starting temperature, and then to 300 K in a few ps. VASP, in r²SCAN+rVV10 without spin, then relaxed each glass's atoms and volume at 0 K. Springs kept the hot anions from pairing. So fast a quench leaves more disorder than a real glass has, and the composition may really crystallise or unmix.", "cell": "Number 5 of 6. One cell's values scatter about the glass's.", "atoms_in_the_cell": {"Al": 6, "O": 62, "Si": 20, "Sr": 13}, "structure": {"method": "A learned potential's quench, last relaxed in r²SCAN+rVV10 by our DFT code.", "cubic_cell_side_angstrom": 11.441, "positions_angstrom": {"Al": [[6.27, 3.09, 2.04], [1.95, 11.4, 1.33], [2.95, 7.19, 0.9], [8.01, 9.14, 10.17], [4.97, 5.67, 1.01], [5.07, 9.57, 10.72]], "O": [[10.58, 3.02, 1.14], [8.47, 1.62, 0.34], [1.82, 10.47, 11.29], [10.27, 6.0, 8.83], [1.62, 4.76, 4.97], [0.2, 2.97, 7.3], [8.2, 8.62, 0.43], [9.04, 8.34, 9.05], [4.69, 9.93, 6.31], [9.09, 3.64, 6.84], [8.6, 6.83, 6.93], [3.66, 5.89, 11.27], [1.39, 7.64, 11.42], [4.39, 1.41, 4.19], [1.3, 3.28, 9.63], [5.09, 1.31, 7.83], [6.02, 7.65, 7.18], [4.61, 3.25, 6.06], [1.88, 6.27, 8.66], [8.02, 3.4, 2.12], [5.37, 4.01, 0.91], [1.36, 9.14, 4.42], [5.85, 10.82, 3.44], [3.53, 11.34, 2.15], [0.9, 2.92, 3.1], [9.07, 6.98, 3.56], [2.77, 2.3, 7.7], [5.69, 3.62, 3.67], [6.93, 8.06, 2.66], [10.93, 9.79, 6.15], [1.52, 1.6, 0.96], [6.33, 8.74, 9.9], [1.51, 4.24, 0.9], [6.73, 1.38, 9.93], [3.61, 8.6, 10.95], [4.81, 11.01, 9.72], [7.09, 11.01, 8.06], [0.94, 0.71, 8.48], [0.77, 10.52, 2.36], [6.84, 1.94, 5.31], [1.38, 8.01, 6.8], [11.05, 5.3, 3.31], [6.64, 5.73, 5.44], [6.26, 6.71, 0.48], [5.72, 9.4, 0.92], [9.99, 1.11, 6.21], [4.06, 6.52, 2.25], [5.78, 1.42, 1.87], [4.85, 3.83, 8.7], [7.38, 8.32, 5.16], [9.25, 1.69, 9.21], [9.34, 1.2, 2.72], [11.12, 7.24, 5.13], [8.86, 9.75, 3.58], [3.7, 8.15, 7.99], [11.37, 7.91, 2.6], [10.7, 3.41, 4.98], [2.48, 8.48, 2.12], [4.08, 7.52, 5.39], [7.63, 5.94, 9.17], [1.63, 9.01, 9.16], [8.5, 10.84, 10.46]], "Si": [[8.32, 1.0, 10.28], [8.88, 6.77, 8.58], [2.13, 7.75, 8.2], [4.63, 8.36, 6.62], [1.13, 9.01, 2.8], [6.79, 8.12, 1.02], [9.18, 2.35, 1.63], [0.42, 8.63, 5.66], [1.22, 2.29, 8.39], [0.46, 4.1, 4.11], [0.78, 2.95, 1.46], [10.68, 6.84, 3.6], [5.99, 0.37, 8.86], [7.17, 7.02, 6.18], [10.28, 2.66, 6.43], [4.85, 0.51, 2.87], [8.14, 8.33, 3.72], [2.0, 8.99, 10.76], [5.44, 2.48, 4.84], [4.33, 2.78, 7.62]], "Sr": [[10.21, 11.03, 8.17], [8.16, 4.11, 4.59], [0.22, 5.47, 6.98], [3.35, 3.37, 10.95], [5.31, 6.52, 9.38], [6.93, 10.95, 5.68], [3.01, 11.04, 7.87], [7.63, 3.58, 8.64], [10.68, 11.41, 4.2], [4.51, 8.83, 3.39], [7.75, 10.98, 1.75], [4.0, 5.34, 4.54], [0.45, 5.47, 10.54]]}}, "density": {"method": "The volume that VASP's r²SCAN+rVV10 gave after the learned potential's quench.", "known_error": "It was 4% from the measured density (root mean square) in 45 oxide glasses and dense films.", "g_per_cm3": 3.17}, "thermal_conductivity": {"method": "Calculated by the harmonic theory of Allen and Feldman, in r²SCAN+rVV10 without spin, by our plane-wave PAW DFT code. That relaxed the cell's atoms again at its volume, to 0.003 eV/Å, and found its force constants by perturbation theory, at 500 eV and Γ. They were interpolated to 4×4×4 wavevectors, with the long-ranged forces of the Born charges. A mode's diffusivity sums its couplings to the others by the heat flux, and we gave that sum's delta function a Gaussian's standard deviation of 1.3 meV, which is four spacings of the lower half of the modes. The modes have Bose–Einstein statistics, and the structure is frozen at every temperature. Anharmonicity, the long free paths of sound waves, any electrons' heat and a film's interfaces are left out.", "known_error": "It usually reads low, and it failed its check on films. For about 55 bulk oxide glasses at room temperature, it gave a median 0.8 of the measured value, and 0.65 to 1.1 for eight in ten. About a quarter of those were measured as diffusivities, which we multiplied by our own heat capacities. For 19 oxide and nitride films the median was 0.8 too, but that range was 0.5 to 1.6, and it predicted the changes between one laboratory's films no better than assuming none. In–Zn and In–Ga–Zn oxides read 0.45 to 0.75, and no oxide of Hf or Zr could be checked. Other temperatures are nearly unchecked, and the cold values can be much lower still, as Si₃N₄'s was at 100 K.", "cautions": ["Some of these results are doubtful; see the notes after them."], "at_300_k_w_per_m_k": 0.661, "along_x_y_and_z_at_300_k_w_per_m_k": [0.636, 0.629, 0.716], "by_temperature_w_per_m_k": {"100 K": 0.374, "150 K": 0.486, "200 K": 0.562, "250 K": 0.618, "300 K": 0.661, "400 K": 0.719, "500 K": 0.755, "600 K": 0.778}, "notes_on_the_results": {"cautions": ["In this cell, some interpolated modes away from Γ are imaginary, and are left out."]}}, "dielectric_response": {"method": "Perturbation theory in r²SCAN+rVV10 by our DFT code, on a shifted 2×2×2 mesh, with the ions' part from the harmonic modes at Γ. One soft mode can dominate that part in a cell.", "known_error": "These weren't themselves checked against measurements. In 356 oxide cells both constants were a median 2% above those of a method in VASP, whose static constant erred by about 25% against measured oxides. That one was 1.6 to 1.8 times too high for five of nine films with much La or Zr, and only 0.4 to 0.6 of the four highest measured constants, those of Nb₂O₅, SrTa₂O₆, LaLuO₃ and a bismuth borate.", "electronic_dielectric_constant": 2.51, "static_dielectric_constant": 7.04, "mean_born_charges_e": {"Al": 2.58, "O": -1.73, "Si": 3.04, "Sr": 2.4}}, "run_times": ["r²SCAN+rVV10 relaxation, perturbation theory with a field and Allen–Feldman sums in our DFT code (101 atoms): 446 s on 16 vCPUs (AMD EPYC)."]}